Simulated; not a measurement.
{"formula": "Ag2ZnGeTe4", "space_group": "I-4", "property": "surface energy and band edges", "of": {"face": "(1 1 2)", "terminations": ["2 Te, with 2 Te at 0.14 Å and Ag2ZnGe at 0.97 Å beneath it as cut", "Ag2ZnGe, with 2 Te at 0.83 Å beneath it as cut"]}, "method": {"name": "r²SCAN+rVV10 on a slab", "program": "dft"}, "notes": ["The cut breaks 3.0 Ag–Te (2.75 to 2.78 Å), 1.5 Ge–Te (2.61 Å) and 1.5 Zn–Te (2.63 Å) bonds per nm², for the two new faces together.", "The slab's two sides differ, so its energy and stress are their means, and any pair of numbers is in the order of the terminations.", "The slab is bare and stoichiometric. A learned potential (PET-OMat) chose its cut.", "The values leave out spin–orbit coupling.", "The remaining notes are on the crystal's structure and ground state.", "The ground state's two gaps alone don't show whether spin–orbit coupling has inverted the bands.", "r²SCAN+rVV10 puts Cu's and Ag's filled d levels too high, so such a compound's gap is typically 0.6 to 1.1 eV too narrow, and can close.", "With spin–orbit coupling a gap in r²SCAN+rVV10 is usually too narrow, unless the bands are inverted, so it needn't be nearer the real one than the gap without."], "caution": "Some of these results are doubtful; see the notes after them.", "values": {"mean_surface_energy_J_per_m2": null, "ionisation_energy_eV": null, "electron_affinity_eV": null}, "structure": {"cell": {"a": 6.319, "c": 12.005}, "sites": [["Ag", "2a", 0, 0, 0], ["Ag", "2c", 0, 0.5, 0.25], ["Zn", "2b", 0, 0, 0.5], ["Ge", "2d", 0, 0.5, 0.75], ["Te", "8g", 0.2305, 0.2534, 0.6242]], "relaxed_in": "r²SCAN+rVV10", "starting_structure": "a calculated one, made by putting other elements into a structure from the Materials Project or the Crystallography Open Database and relaxing it with the learned potential PET-OMat", "slab": {"atoms": 40, "thickness_A": 17.9, "surface_cell": {"a": 7.48, "b": 8.94, "gamma": 90.0}}}, "ground_state": {"method": "r²SCAN+rVV10", "program": "dft", "energy_above_hull_meV_per_atom": 0, "magnetic_order": "none"}, "notes_on_the_results": {"notes": ["As cut, the slab seems to have an electric field inside, from a polar cut or from charge that passes between its sides, and it wasn't relaxed. Another termination of this face needn't have one. Such a field tilts a slab's levels, and makes its energy depend on its thickness. So its figures are unreliable, and none is given as a value."], "on_the_method": {"known_error": "None applies, since it gives no value."}}, "run_times": {"this_property": ["The learned potential PET-OMat, first guess at the structure, which DFT may not use (8 atoms): 9 s on 4 vCPUs (Intel Xeon).", "The learned potential PET-OMat, screening and relaxations of candidate slabs, 4 runs (at most 128 atoms): from 56 s (1 face) to 5.7 min (14 faces) on 16 vCPUs (AMD EPYC), summing to 10 min.", "r²SCAN+rVV10 single point, 33 runs: from 12 s (16 atoms, 96 k-points) to 4.7 min (64 atoms, 40 k-points, cell with vacuum) on 16 vCPUs (AMD EPYC), summing to 57 min.", "r²SCAN+rVV10 single point, 6 runs: from 18 s (8 atoms, 140 k-points) to 3.0 min (8 atoms, 1,064 k-points) on 4 vCPUs, summing to 9.7 min.", "r²SCAN+rVV10 single point (16 atoms, 539 k-points): 9 s on one H100 GPU.", "r²SCAN+rVV10 relaxation in a fixed cell, 9 runs (cell with vacuum): from 53 s (24 atoms, 9 k-points, 9 steps) to 4.0 min (80 atoms, 6 k-points, 8 steps) on 16 vCPUs (AMD EPYC), summing to 17 min.", "r²SCAN+rVV10 single point with band energies, 3 runs (cell with vacuum): from 2.3 min (40 atoms, 16 k-points, bands at 20 k-points) to 5.2 min (80 atoms, 12 k-points, bands at 14 k-points) on 16 vCPUs (AMD EPYC), summing to 10 min.", "r²SCAN+rVV10 single point with band energies (8 atoms, 75 k-points, bands at 1 k-point): 12 s on 4 vCPUs (AMD EPYC).", "HSE06 single point with band energies (8 atoms, 75 k-points, bands at 1 k-point): 32 s on 16 vCPUs (AMD EPYC).", "HSE06 single point, 3 runs: from 39 s (8 atoms, 75 k-points) to 17 min (24 atoms, 6 k-points, cell with vacuum) on 16 vCPUs (AMD EPYC), summing to 33 min.", "HSE06 single point (48 atoms, 4 k-points, cell with vacuum): 35 min on 32 vCPUs (AMD EPYC).", "Together these used 54 vCPU-hours and 9 s of an H100.", "These runs were for 9 cuts of its faces together."]}}